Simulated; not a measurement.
{"material": "amorphous La₃₈Ti₃₃Hf₂₉ oxide", "nominal_atomic_percent": {"Hf": 10.32, "La": 13.52, "O": 64.41, "Ti": 11.74}, "how_its_cells_were_made": "The learned potential PET-MAD-S 1.6 cooled 6 melts of about 102 atoms (starting temperature 4100 to 4500 K) at 90 to 99 K/ps, with its pressure corrected to DFT's, to 45% of their starting temperature, and then to 300 K in a few ps. VASP, in r²SCAN+rVV10 without spin, then relaxed each glass's atoms and volume at 0 K. Springs kept the hot anions from pairing. So fast a quench leaves more disorder than a real glass has, and the composition may really crystallise or unmix.", "cell": "Number 4 of 6. One cell's values scatter about the glass's.", "atoms_in_the_cell": {"Hf": 10, "La": 14, "O": 65, "Ti": 12}, "structure": {"method": "A learned potential's quench, last relaxed in r²SCAN+rVV10 by our DFT code.", "cubic_cell_side_angstrom": 11.089, "positions_angstrom": {"Hf": [[5.94, 2.86, 1.23], [6.56, 0.59, 9.21], [10.89, 1.48, 5.0], [3.59, 5.65, 8.36], [7.68, 2.0, 6.45], [9.47, 5.99, 10.73], [0.81, 0.74, 8.25], [4.53, 8.35, 3.59], [9.72, 3.0, 8.72], [5.3, 6.65, 0.84]], "La": [[6.37, 8.0, 8.98], [9.05, 9.3, 0.06], [9.54, 9.58, 6.65], [3.46, 1.66, 3.57], [7.52, 0.34, 3.17], [8.07, 7.15, 3.33], [1.37, 7.02, 5.26], [1.74, 7.73, 1.23], [5.01, 5.01, 4.94], [0.2, 4.38, 2.93], [1.08, 1.02, 0.82], [6.59, 4.35, 9.45], [9.21, 5.93, 6.81], [1.15, 8.37, 8.71]], "O": [[10.95, 2.4, 7.17], [6.17, 0.87, 7.07], [3.19, 0.09, 1.63], [8.88, 9.4, 2.77], [2.54, 2.04, 7.46], [4.55, 3.77, 8.44], [2.15, 6.36, 9.89], [4.55, 2.61, 5.61], [6.78, 2.1, 10.62], [0.16, 5.31, 0.5], [4.57, 3.65, 2.59], [10.6, 4.92, 8.95], [2.58, 9.4, 10.51], [7.42, 5.12, 4.82], [5.71, 6.76, 2.94], [10.52, 7.64, 10.22], [2.61, 7.03, 7.41], [10.8, 7.68, 7.04], [9.07, 5.04, 2.79], [6.53, 8.01, 0.16], [4.5, 1.14, 8.79], [7.04, 2.38, 4.57], [4.34, 3.03, 11.04], [2.06, 2.97, 2.15], [10.48, 2.59, 1.44], [8.24, 1.57, 8.5], [10.71, 10.28, 8.67], [0.55, 0.05, 6.23], [8.85, 3.8, 10.49], [3.41, 0.24, 5.45], [9.68, 3.17, 4.63], [2.46, 8.99, 6.16], [8.7, 0.48, 0.75], [5.53, 1.05, 2.01], [2.04, 3.5, 10.75], [0.17, 9.8, 1.36], [0.25, 5.02, 5.96], [1.21, 0.43, 3.67], [6.35, 4.87, 0.72], [7.82, 2.72, 2.1], [8.44, 7.77, 5.64], [4.11, 8.39, 1.47], [5.26, 8.94, 5.41], [2.28, 1.05, 9.9], [8.09, 6.25, 9.15], [4.91, 6.2, 9.89], [4.48, 9.18, 8.2], [2.97, 4.76, 6.16], [8.84, 7.14, 1.07], [9.89, 0.64, 3.38], [0.91, 6.54, 3.02], [5.15, 6.52, 7.2], [2.3, 10.47, 8.09], [7.62, 9.98, 9.1], [5.8, 9.79, 2.81], [2.02, 4.16, 8.45], [2.6, 9.09, 3.57], [0.08, 9.19, 4.56], [3.33, 5.76, 1.25], [5.25, 10.59, 10.61], [1.38, 2.79, 4.87], [8.96, 0.68, 5.78], [10.79, 1.76, 9.83], [3.75, 6.94, 4.85], [8.17, 3.79, 7.39]], "Ti": [[3.23, 3.97, 1.16], [8.95, 2.26, 0.64], [1.87, 10.18, 4.93], [3.5, 10.48, 9.43], [3.2, 2.68, 9.28], [4.14, 8.16, 6.6], [1.07, 4.93, 10.02], [4.73, 10.36, 1.29], [4.19, 1.31, 6.74], [1.51, 3.78, 6.48], [10.57, 10.06, 3.05], [8.2, 3.79, 3.82]]}}, "density": {"method": "The volume that VASP's r²SCAN+rVV10 gave after the learned potential's quench.", "known_error": "It was 4% from the measured density (root mean square) in 45 oxide glasses and dense films.", "g_per_cm3": 6.51}, "thermal_conductivity": {"method": "Calculated by the harmonic theory of Allen and Feldman, in r²SCAN+rVV10 without spin, by our plane-wave PAW DFT code. That relaxed the cell's atoms again at its volume, to 0.003 eV/Å, and found its force constants by perturbation theory, at 500 eV and Γ. They were interpolated to 4×4×4 wavevectors, with the long-ranged forces of the Born charges. A mode's diffusivity sums its couplings to the others by the heat flux, and we gave that sum's delta function a Gaussian's standard deviation of 1 meV, which is four spacings of the lower half of the modes. The modes have Bose–Einstein statistics, and the structure is frozen at every temperature. Anharmonicity, the long free paths of sound waves, any electrons' heat and a film's interfaces are left out.", "known_error": "It usually reads low, and it failed its check on films. For about 55 bulk oxide glasses at room temperature, it gave a median 0.8 of the measured value, and 0.65 to 1.1 for eight in ten. About a quarter of those were measured as diffusivities, which we multiplied by our own heat capacities. For 19 oxide and nitride films the median was 0.8 too, but that range was 0.5 to 1.6, and it predicted the changes between one laboratory's films no better than assuming none. In–Zn and In–Ga–Zn oxides read 0.45 to 0.75, and no oxide of Hf or Zr could be checked. Other temperatures are nearly unchecked, and the cold values can be much lower still, as Si₃N₄'s was at 100 K.", "at_300_k_w_per_m_k": 0.793, "along_x_y_and_z_at_300_k_w_per_m_k": [0.753, 0.842, 0.785], "by_temperature_w_per_m_k": {"100 K": 0.387, "150 K": 0.539, "200 K": 0.653, "250 K": 0.735, "300 K": 0.793, "400 K": 0.865, "500 K": 0.905, "600 K": 0.929}}, "dielectric_response": {"method": "Perturbation theory in r²SCAN+rVV10 by our DFT code, on a shifted 2×2×2 mesh, with the ions' part from the harmonic modes at Γ. One soft mode can dominate that part in a cell.", "known_error": "These weren't themselves checked against measurements. In 356 oxide cells both constants were a median 2% above those of a method in VASP, whose static constant erred by about 25% against measured oxides. That one was 1.6 to 1.8 times too high for five of nine films with much La or Zr, and only 0.4 to 0.6 of the four highest measured constants, those of Nb₂O₅, SrTa₂O₆, LaLuO₃ and a bismuth borate.", "electronic_dielectric_constant": 4.54, "static_dielectric_constant": 24.9, "mean_born_charges_e": {"Hf": 4.92, "La": 4.29, "O": -2.52, "Ti": 4.54}}, "run_times": ["r²SCAN+rVV10 relaxation, perturbation theory with a field and Allen–Feldman sums in our DFT code (101 atoms): 780 s on 16 vCPUs (AMD EPYC)."]}